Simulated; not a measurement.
{"film": "amorphous In–Ga oxide (In:Ga = 1:1)", "defect": "none", "method": "Plane-wave PAW DFT in VASP 6.6.1, with the potentials In_d, Ga_d_GW, Zn, O and H, at 450 eV, in a periodic amorphous cell of about 72 metal atoms, made self-consistent at the one k-point (¼, ¼, ¼). Each run begins with a rough one in PBEsol, which in a charged cell gives a BRMIX warning, as it starts from neutral atoms. Every run is a single point at a structure that r²SCAN relaxed in our DFT code, in a cell that a learned potential had quenched. The O K edge is the absorption of X-rays by one O's 1s electron, in the dipole approximation, as the mean of three polarisations. The cell is made self-consistent, without spin, with a whole 1s electron or half of one taken from that O and from the cell, in the meta-GGA r²SCAN or LAK. With that density held, the empty levels are found at four special k-points. A line's energy is its level, plus the cost in total energy of the whole hole in the same functional, plus one constant for each method, which puts crystalline ZnO's highest peak at 537.6 eV, the median of seven published spectra, which span 1.1 eV. Lines are Gaussians, 1 eV wide at half height, and there are no vibrations or excitations of a second electron. Everything is for 528 to 548 eV. The edge is where the cross-section first reaches 0.25 Mb, the mean energy is weighted by it, and a peak is a maximum that stands out by 3% of the highest. An initial-state shift is the depth of r²SCAN's 1s level with no hole, less the mean in the perfect cell. The O were drawn at random. In, Ga and Zn count as bonded to O within 2.65, 2.35 and 2.5 Å, and to H within 2.45, 2.2 and 2.25, and H to O within 1.3.", "film's_making": "The film is modelled by 8 cubic, periodic and stoichiometric cells of 180 atoms, with no surface and no hydrogen of their own. A learned potential cooled each from a melt, at 10 K/ps from 1,900 to 700 K, at no pressure. r²SCAN relaxed the cells to zero pressure, though a cube keeps a shear stress of about 1 GPa, and aged them: it put a vacancy (neutral, and +2) or a proton at each O, or a hydride beside each metal atom, relaxed, undid that and relaxed again, and kept any form that was over 0.04 eV lower with no O–O or metal–metal bond. A wider search can still find lower ones. A sputtered or ALD film isn't made so, and its structure may differ.", "known_errors": "At three sites in r²SCAN with a whole hole, a 3×3×3 mesh in place of the four k-points changed the cross-section by 1% on average, and moved the edge and peaks by at most 0.1 eV, though a faint peak can come or go. No larger cell was tried, and no second code has repeated a spectrum.", "lab_check": "Six measured peaks of crystalline β-Ga₂O₃, In₂O₃ and Mg(OH)₂ were compared with our nearest ones. On the scale that we had fixed beforehand, from the highest peaks of ZnO and MgO, r²SCAN's with a whole hole were 1.0 eV off on average, or 30% of the peaks' spacing, which misses our bar of 15%. That matched different peaks of MgO, so after seeing the spectra we set the scale here on ZnO alone. On it the miss is 0.5 eV (15%) with a whole hole in either functional, which is no fresh test. Half a hole does as well on the oxides, but gives no separate first peak in the hydroxide. The heights weren't checked, and we found no measured spectrum of a film like these or of a defect.", "series": "O K edges: perfect cells of amorphous In–Ga oxide (In:Ga = 1:1)", "cell": {"name": "cell 1", "atoms": "In36 Ga36 O108", "side_Å": 13.14, "film's_density_g/cm³": 6.02}, "atoms": [{"O": "atom 101", "neighbours_(and_how_many_O_each_metal_has)": "Ga at 1.92 Å (5 O), In at 2.15 Å (6 O), In at 2.22 Å (6 O), In at 2.28 Å (6 O)", "initial-state_shift_in_r²SCAN_eV": 0.09, "cross-section_in_Mb_at_every_0.5_eV_from_528_eV": {"r²SCAN, whole hole": "0.00 0.00 0.00 0.00 0.00 0.01 0.04 0.13 0.36 0.64 0.79 0.84 0.83 0.72 0.59 0.63 0.77 0.76 0.64 0.60 0.62 0.69 0.79 0.90 0.88 0.76 0.67 0.63 0.58 0.50 0.43 0.38 0.34 0.32 0.30 0.26 0.23 0.22 0.23 0.26 0.28"}, "peaks_in_eV_(and_Mb)": {"r²SCAN, whole hole": "533.7 (0.84), 536.2 (0.79), 539.7 (0.91)", "r²SCAN, half a hole": "533.4 (0.84), 536.0 (0.82), 539.5 (1.14)", "LAK, whole hole": "533.8 (0.81), 536.2 (0.78), 539.7 (0.87)"}, "edge_eV": {"r²SCAN, whole hole": 531.79, "r²SCAN, half a hole": 531.62, "LAK, whole hole": 531.77}, "mean_energy_eV": {"r²SCAN, whole hole": 538.52, "r²SCAN, half a hole": 538.82, "LAK, whole hole": 538.53}}, {"O": "atom 155", "neighbours_(and_how_many_O_each_metal_has)": "Ga at 1.83 Å (4 O), Ga at 1.83 Å (4 O), In at 2.11 Å (6 O)", "initial-state_shift_in_r²SCAN_eV": 0.78, "cross-section_in_Mb_at_every_0.5_eV_from_528_eV": {"r²SCAN, whole hole": "0.00 0.00 0.00 0.00 0.00 0.00 0.00 0.01 0.05 0.13 0.32 0.59 0.94 1.42 1.60 1.10 0.68 0.64 0.74 0.76 0.71 0.66 0.64 0.60 0.55 0.54 0.51 0.48 0.48 0.47 0.40 0.37 0.37 0.35 0.33 0.34 0.34 0.31 0.29 0.28 0.29"}, "peaks_in_eV_(and_Mb)": {"r²SCAN, whole hole": "534.8 (1.62), 537.3 (0.77)", "r²SCAN, half a hole": "535.2 (1.60)", "LAK, whole hole": "534.8 (1.51), 537.4 (0.75)"}, "edge_eV": {"r²SCAN, whole hole": 532.85, "r²SCAN, half a hole": 532.9, "LAK, whole hole": 532.78}, "mean_energy_eV": {"r²SCAN, whole hole": 538.67, "r²SCAN, half a hole": 539.08, "LAK, whole hole": 538.62}}, {"O": "atom 92", "neighbours_(and_how_many_O_each_metal_has)": "In at 2.02 Å (4 O), In at 2.06 Å (5 O), In at 2.16 Å (6 O)", "initial-state_shift_in_r²SCAN_eV": -0.29, "cross-section_in_Mb_at_every_0.5_eV_from_528_eV": {"r²SCAN, whole hole": "0.00 0.00 0.00 0.00 0.01 0.05 0.14 0.33 0.64 0.89 0.92 0.92 0.86 0.63 0.53 0.60 0.69 0.68 0.65 0.67 0.62 0.52 0.46 0.44 0.48 0.57 0.62 0.58 0.47 0.40 0.35 0.32 0.32 0.27 0.24 0.25 0.27 0.26 0.29 0.33 0.35"}, "peaks_in_eV_(and_Mb)": {"r²SCAN, whole hole": "533.6 (0.93), 536.1 (0.70), 541.0 (0.62)", "r²SCAN, half a hole": "533.5 (1.14), 537.2 (0.85), 540.9 (0.82)", "LAK, whole hole": "533.7 (0.90), 536.1 (0.69), 541.1 (0.60)"}, "edge_eV": {"r²SCAN, whole hole": 531.32, "r²SCAN, half a hole": 531.3, "LAK, whole hole": 531.25}, "mean_energy_eV": {"r²SCAN, whole hole": 538.05, "r²SCAN, half a hole": 538.22, "LAK, whole hole": 538.01}}, {"O": "atom 88", "neighbours_(and_how_many_O_each_metal_has)": "Ga at 1.88 Å (5 O), Ga at 1.89 Å (4 O), In at 2.17 Å (5 O)", "initial-state_shift_in_r²SCAN_eV": -0.13, "cross-section_in_Mb_at_every_0.5_eV_from_528_eV": {"r²SCAN, whole hole": "0.00 0.00 0.00 0.00 0.00 0.01 0.03 0.08 0.18 0.34 0.52 0.68 0.91 1.09 1.09 0.96 0.79 0.72 0.72 0.77 0.80 0.75 0.67 0.62 0.62 0.60 0.46 0.37 0.36 0.36 0.34 0.36 0.42 0.49 0.45 0.40 0.42 0.43 0.40 0.40 0.42"}, "peaks_in_eV_(and_Mb)": {"r²SCAN, whole hole": "534.7 (1.11), 537.9 (0.80), 544.6 (0.49), 546.3 (0.44)", "r²SCAN, half a hole": "535.1 (1.08), 538.2 (0.98), 539.9 (0.91), 544.2 (0.57), 545.9 (0.53)", "LAK, whole hole": "534.7 (1.12), 537.9 (0.74), 544.6 (0.47)"}, "edge_eV": {"r²SCAN, whole hole": 532.24, "r²SCAN, half a hole": 532.13, "LAK, whole hole": 532.17}, "mean_energy_eV": {"r²SCAN, whole hole": 538.86, "r²SCAN, half a hole": 539.22, "LAK, whole hole": 538.82}}, {"O": "atom 75", "neighbours_(and_how_many_O_each_metal_has)": "In at 2.08 Å (5 O), In at 2.14 Å (6 O), In at 2.18 Å (6 O)", "initial-state_shift_in_r²SCAN_eV": -0.68, "cross-section_in_Mb_at_every_0.5_eV_from_528_eV": {"r²SCAN, whole hole": "0.00 0.00 0.00 0.01 0.02 0.09 0.26 0.53 0.74 0.80 0.68 0.55 0.49 0.58 0.68 0.72 0.74 0.71 0.62 0.57 0.70 0.85 0.84 0.72 0.58 0.50 0.48 0.45 0.39 0.35 0.33 0.34 0.35 0.33 0.30 0.30 0.31 0.31 0.33 0.36 0.36"}, "peaks_in_eV_(and_Mb)": {"r²SCAN, whole hole": "532.4 (0.80), 536.0 (0.74), 538.7 (0.87)", "r²SCAN, half a hole": "532.3 (0.76), 536.3 (0.80), 538.6 (1.06), 543.5 (0.47)", "LAK, whole hole": "532.4 (0.75), 535.2 (0.71), 538.7 (0.83)"}, "edge_eV": {"r²SCAN, whole hole": 530.98, "r²SCAN, half a hole": 530.78, "LAK, whole hole": 530.95}, "mean_energy_eV": {"r²SCAN, whole hole": 538.25, "r²SCAN, half a hole": 538.39, "LAK, whole hole": 538.24}}, {"O": "atom 136", "neighbours_(and_how_many_O_each_metal_has)": "Ga at 1.90 Å (4 O), Ga at 1.92 Å (5 O), In at 2.07 Å (5 O)", "initial-state_shift_in_r²SCAN_eV": -0.07, "cross-section_in_Mb_at_every_0.5_eV_from_528_eV": {"r²SCAN, whole hole": "0.00 0.00 0.00 0.00 0.00 0.02 0.09 0.21 0.32 0.41 0.57 0.80 0.99 1.00 0.92 0.73 0.53 0.48 0.50 0.64 0.82 0.85 0.80 0.75 0.72 0.71 0.70 0.60 0.44 0.33 0.30 0.33 0.36 0.42 0.43 0.39 0.37 0.37 0.37 0.39 0.40"}, "peaks_in_eV_(and_Mb)": {"r²SCAN, whole hole": "534.2 (1.02), 538.4 (0.86), 544.8 (0.43)", "r²SCAN, half a hole": "535.0 (1.00), 538.4 (0.99), 540.9 (0.93), 544.4 (0.51)", "LAK, whole hole": "534.2 (1.02), 538.4 (0.82), 544.8 (0.43)"}, "edge_eV": {"r²SCAN, whole hole": 531.68, "r²SCAN, half a hole": 531.73, "LAK, whole hole": 531.6}, "mean_energy_eV": {"r²SCAN, whole hole": 538.79, "r²SCAN, half a hole": 539.1, "LAK, whole hole": 538.76}}, {"O": "atom 95", "neighbours_(and_how_many_O_each_metal_has)": "Ga at 1.88 Å (5 O), In at 2.15 Å (5 O), In at 2.16 Å (5 O), In at 2.33 Å (7 O)", "initial-state_shift_in_r²SCAN_eV": -0.07, "cross-section_in_Mb_at_every_0.5_eV_from_528_eV": {"r²SCAN, whole hole": "0.00 0.00 0.00 0.00 0.00 0.01 0.05 0.11 0.22 0.40 0.64 0.90 1.07 1.08 0.85 0.61 0.57 0.65 0.74 0.79 0.79 0.74 0.65 0.59 0.55 0.51 0.53 0.57 0.54 0.53 0.52 0.44 0.36 0.32 0.29 0.28 0.28 0.28 0.30 0.35 0.40"}, "peaks_in_eV_(and_Mb)": {"r²SCAN, whole hole": "534.3 (1.11), 537.8 (0.80), 541.5 (0.57)", "r²SCAN, half a hole": "534.5 (1.03), 537.3 (0.98), 541.1 (0.69), 542.6 (0.71)", "LAK, whole hole": "534.2 (1.07), 537.4 (0.75), 541.4 (0.56)"}, "edge_eV": {"r²SCAN, whole hole": 532.11, "r²SCAN, half a hole": 531.92, "LAK, whole hole": 532.08}, "mean_energy_eV": {"r²SCAN, whole hole": 538.62, "r²SCAN, half a hole": 538.86, "LAK, whole hole": 538.62}}, {"O": "atom 100", "neighbours_(and_how_many_O_each_metal_has)": "Ga at 1.89 Å (5 O), In at 2.02 Å (6 O), In at 2.19 Å (5 O)", "initial-state_shift_in_r²SCAN_eV": -0.53, "cross-section_in_Mb_at_every_0.5_eV_from_528_eV": {"r²SCAN, whole hole": "0.00 0.00 0.00 0.00 0.01 0.04 0.11 0.29 0.55 0.83 0.98 0.93 0.76 0.61 0.55 0.53 0.55 0.56 0.55 0.55 0.54 0.56 0.58 0.59 0.62 0.62 0.56 0.55 0.60 0.65 0.59 0.45 0.39 0.38 0.35 0.34 0.35 0.36 0.36 0.36 0.37"}, "peaks_in_eV_(and_Mb)": {"r²SCAN, whole hole": "533.1 (0.98), 540.2 (0.63), 542.5 (0.65)", "r²SCAN, half a hole": "533.8 (0.98), 540.0 (0.73), 542.4 (0.82)", "LAK, whole hole": "533.0 (1.02), 536.2 (0.55), 540.4 (0.58), 542.5 (0.64)"}, "edge_eV": {"r²SCAN, whole hole": 531.41, "r²SCAN, half a hole": 531.34, "LAK, whole hole": 531.37}, "mean_energy_eV": {"r²SCAN, whole hole": 538.67, "r²SCAN, half a hole": 538.85, "LAK, whole hole": 538.63}}], "mean_spectrum_of_those_atoms": {"cross-section_in_Mb_at_every_0.5_eV_from_528_eV": {"r²SCAN, whole hole": "0.00 0.00 0.00 0.00 0.01 0.03 0.09 0.21 0.38 0.56 0.68 0.78 0.86 0.89 0.85 0.74 0.66 0.65 0.64 0.67 0.70 0.70 0.68 0.65 0.63 0.60 0.57 0.53 0.48 0.45 0.41 0.38 0.37 0.36 0.34 0.32 0.32 0.32 0.32 0.34 0.36", "r²SCAN, half a hole": "0.00 0.00 0.00 0.01 0.02 0.06 0.12 0.23 0.38 0.53 0.67 0.76 0.80 0.85 0.90 0.86 0.79 0.76 0.76 0.79 0.84 0.86 0.84 0.82 0.78 0.75 0.72 0.67 0.61 0.56 0.51 0.48 0.46 0.43 0.40 0.39 0.38 0.37 0.38 0.40 0.40", "LAK, whole hole": "0.00 0.00 0.00 0.00 0.01 0.03 0.10 0.22 0.39 0.55 0.67 0.78 0.86 0.89 0.82 0.71 0.65 0.63 0.62 0.64 0.66 0.67 0.65 0.62 0.60 0.58 0.55 0.51 0.47 0.44 0.41 0.37 0.36 0.35 0.33 0.31 0.32 0.31 0.32 0.34 0.35"}, "peaks_in_eV_(and_Mb)": {"r²SCAN, whole hole": "534.5 (0.89), 538.3 (0.71)", "r²SCAN, half a hole": "535.0 (0.90), 538.4 (0.86)", "LAK, whole hole": "534.4 (0.89), 538.3 (0.67)"}, "edge_eV": {"r²SCAN, whole hole": 531.62, "r²SCAN, half a hole": 531.58, "LAK, whole hole": 531.59}, "mean_energy_eV": {"r²SCAN, whole hole": 538.56, "r²SCAN, half a hole": 538.82, "LAK, whole hole": 538.53}}, "run_times": ["r²SCAN ground state, with core levels and field gradients, in VASP (180 atoms): 832 s on 16 vCPUs (AMD EPYC).", "r²SCAN single point with a core hole, and its absorption at that density, in VASP, 8 runs (180 atoms): 1,666 to 3,037 s each on 16 vCPUs (AMD EPYC, Intel Xeon).", "r²SCAN single point with half a core hole, and its absorption at that density, in VASP, 8 runs (180 atoms): 2,145 to 3,057 s each on 16 vCPUs (AMD EPYC, Intel Xeon).", "LAK single point with a core hole, and its absorption at that density, in VASP, 8 runs (180 atoms): 1,730 to 3,930 s each on 16 vCPUs (AMD EPYC, Intel Xeon).", "LAK ground state, with core levels and field gradients, in VASP (180 atoms): 1,675 s on 16 vCPUs (AMD EPYC)."]}